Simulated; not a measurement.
{"formula": "Ba3Rh2Al3", "space_group": "Pnma", "property": "electric field gradients and quadrupole couplings", "method": {"name": "r²SCAN", "program": "dft", "known_error": "In our tests on 74 crystals, 83 quadrupole couplings of various elements lay typically 10% from the measured ones, and within 25% four times in five, though small ones can be far off."}, "notes": ["The gradients are for atoms at rest. Vzz is the tensor's principal value of largest size. A coupling is the size of eQVzz/h, for the isotope's tabulated quadrupole moment Q (Stone, IAEA, INDC(NDS)-0833, 2021). A site's number counts its element's sites in the structure's order."], "caution": "Some of these results are doubtful; see the notes after them.", "structure": {"cell": {"a": 8.509, "b": 15.504, "c": 6.457}, "sites": [["Ba", "4c", 0.2112, 0.25, 0.0195], ["Ba", "8d", 0.0431, 0.1093, 0.5783], ["Rh", "8d", 0.1404, 0.591, 0.8532], ["Al", "4c", 0.3483, 0.25, 0.4835], ["Al", "8d", 0.1394, 0.0342, 0.094]], "relaxed_in": "r²SCAN", "starting_structure": "a guess, made by putting other elements into a known structure and scaling its cell"}, "values": {"sites": {"Ba1": {"Vzz_1e21_V_per_m2": 6.37, "asymmetry": 0.52, "isotope": "137Ba", "quadrupole_coupling_size_MHz": 36.3, "highest_NQR_line_MHz": 19.0}, "Ba2": {"Vzz_1e21_V_per_m2": -12.2, "asymmetry": 0.37, "isotope": "137Ba", "quadrupole_coupling_size_MHz": 69.5, "highest_NQR_line_MHz": 35.5}, "Rh": {"Vzz_1e21_V_per_m2": 9.04, "asymmetry": 0.5}, "Al1": {"Vzz_1e21_V_per_m2": 2.76, "asymmetry": 0.96, "Vzz_axis": "at 89° to its shortest bond (to Rh)", "isotope": "27Al", "quadrupole_coupling_size_MHz": 9.77, "highest_NQR_line_MHz": 2.6}, "Al2": {"Vzz_1e21_V_per_m2": 3.5, "asymmetry": 0.42, "Vzz_axis": "at 82° to its shortest bond (to Rh)", "isotope": "27Al", "quadrupole_coupling_size_MHz": 12.4, "highest_NQR_line_MHz": 3.61}}}, "ground_state": {"method": "r²SCAN", "program": "dft", "energy_above_hull_meV_per_atom": 241, "magnetic_order": "none"}, "notes_on_the_results": {"notes": ["By Löwdin's projections, Al1's p orbital along the axis of Vzz holds 0.61 electrons, and the two across it 0.76 each on average; Al2's p orbital along the axis of Vzz holds 0.57 electrons, and the two across it 0.69 each on average. These counts move charge from anions to cations, so they compare only between sites with like neighbours, and to about 0.03 electron. In our tests an imbalance of under 0.2 electron followed the gradient poorly.", "At Ba1, Ba2 and Rh, a coarser mesh of k-points may change the gradient by up to a quarter, or by 0.04 × 10²¹ V/m² where it is small.", "Where the asymmetry is near 1, Vzz's sign and axis say little.", "The remaining notes are on the crystal's structure and ground state.", "The crystal's relaxation moved far from the starting structure."]}, "run_times": {"this_property": ["r²SCAN single point with electric field gradients, 2 runs (32 atoms): 10 s (60 k-points) and 57 s (126 k-points) on 16 vCPUs.", "r²SCAN single point (32 atoms, 120 k-points): 48 s on 16 vCPUs (Intel Xeon).", "Together these used 31 vCPU-minutes."]}}